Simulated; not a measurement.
{"formula": "MnNiAs6", "space_group": "C2/m", "property": "orbital make-up of the electronic states", "method": {"name": "r²SCAN, with Löwdin's projections of the states", "program": "our DFT code", "known_error": "In our tests on 61 crystals, our DFT code and VASP agreed within 0.05 eV on a centre and 1 point on a share nine times in ten, but another choice of orbitals often changes a share by 10 to 60% of itself, and typically moves a centre by 0.1 eV, or by 0.3 for an early metal's d and 0.7 for a metal's p."}, "notes": ["Our DFT code projects the states on free atoms' orbitals, made orthogonal by Löwdin's method, and our own script averages over energy, so counts and shares are approximate.", "A shell's centre is the mean energy of the middle 80% of its filled states, over all its element's atoms, and its marks are the means around their 10% and 90% points. Its count includes its share of the bonds, so a formally empty shell has one too.", "Energies are from the Fermi level, and states are counted down to −12 eV, or −17 for As 4s and As 4p. A shell may have gaps between its marks, so its centre is a mean and needn't be a level. Weight in a distant band can pull a mark far out, and the centre too.", "Densities of states are of both spins, and are converged to about 5%, except beside narrow peaks and in dips. Those at the Fermi level are averaged over about 0.1 eV, so beside a steep edge they take in its tail.", "The rest of the states lies in shells that aren't named, such as most elements' outer s, or in no orbital, as between the atoms. Most metals' empty p shells aren't projected on, so their neighbours' counts and shares take in part of that weight.", "The remaining notes are on the crystal's structure and ground state.", "r²SCAN can give a metal moments that are too large, or that the real one lacks, and can choose the wrong order."], "values": {"filled_shells": {"Mn 3d": {"electrons_per_atom": 5.7, "centre_eV": -3.05, "lower_mark_eV": -4.9, "upper_mark_eV": -1.1}, "Ni 3d": {"electrons_per_atom": 8.8, "centre_eV": -2.9, "lower_mark_eV": -4.4, "upper_mark_eV": -1.8}, "As 4s": {"electrons_per_atom": 1.7, "centre_eV": -11.39, "lower_mark_eV": -14.1, "upper_mark_eV": -6.3}, "As 4p": {"electrons_per_atom": 3.4, "centre_eV": -3.94, "lower_mark_eV": -8.5, "upper_mark_eV": -1.6}}, "states_at_the_fermi_level_per_eV_per_atom": 0.42, "mean_states_per_eV_per_atom_in_ranges_from_the_fermi_level": {"−1.5 to 0 eV": 0.24, "−0.3 to 0 eV": 0.35, "0 to 0.3 eV": 0.42, "0 to 1.5 eV": 0.54}, "shares_at_the_fermi_level_percent": {"As 4p": 43, "Mn 3d": 29, "Ni 3d": 15, "As 4s": 9, "the rest": 4}, "states_at_the_fermi_level_per_eV_per_atom_of_its_element": {"Mn 3d": 1.0, "Ni 3d": 0.5, "As 4s": 0.051, "As 4p": 0.24}}, "structure": {"cell": {"a": 11.842, "b": 8.405, "c": 8.417, "beta": 134.63}, "sites": [["Mn", "4e", 0.25, 0.25, 0], ["Ni", "4f", 0.25, 0.25, 0.5], ["As", "4i", 0.1557, 0, 0.5067], ["As", "4i", 0.1498, 0, 0.7968], ["As", "8j", -0.0025, 0.352, 0.6508], ["As", "8j", 0.1478, 0.1534, 0.151]], "relaxed_in": "r²SCAN", "starting_structure": "a calculated one from the Alexandria database"}, "ground_state": {"method": "r²SCAN", "program": "our DFT code", "energy_above_hull_meV_per_atom": 30, "magnetic_order": "antiferromagnetic"}, "notes_on_the_results": {"notes": ["Within 1.5 eV of the Fermi level the density of states, per eV and atom and averaged over about 0.1 eV, is highest (0.69) at +0.80 eV. Within 1.5 eV of the Fermi level it is lowest (0.088) at −0.95 eV."]}, "run_times": {"this_property": ["Our DFT code, r²SCAN single point with density of states (16 atoms, 6×6×6 k-mesh, 11×11×11 k-mesh for the density of states, spin-polarised): 13 min on 16 vCPUs (Intel Xeon)."]}}